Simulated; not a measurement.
{"formula": "Lu2MgSe4", "space_group": "Fd-3m", "property": "orbital make-up of the electronic states", "method": {"name": "r²SCAN+rVV10, with Löwdin's projections of the states", "program": "our DFT code", "known_error": "In our tests on 61 crystals, our DFT code and VASP agreed within 0.05 eV on a centre and 1 point on a share nine times in ten, but another choice of orbitals often changes a share by 10 to 60% of itself, and typically moves a centre by 0.1 eV, or by 0.3 for an early metal's d and 0.7 for a metal's p."}, "notes": ["Our DFT code projects the states on free atoms' orbitals, made orthogonal by Löwdin's method, and our own script averages over energy, so counts and shares are approximate.", "A shell's centre is the mean energy of the middle 80% of its filled states, over all its element's atoms, and its marks are the means around their 10% and 90% points. Its count includes its share of the bonds, so a formally empty shell has one too.", "Energies are from the valence-band top, and states are counted down to −12 eV, or −17 for Lu 5d and Se 4p. A shell may have gaps between its marks, so its centre is a mean and needn't be a level. Weight in a distant band can pull a mark far out, and the centre too.", "The shares of the highest filled and the lowest empty state are means over any states that are degenerate with them. Those within 0.3 eV can differ, since a flatter band nearby can outweigh that state.", "The rest of the states lies in shells that aren't named, such as most elements' outer s, or in no orbital, as between the atoms. Most metals' empty p shells aren't projected on, so their neighbours' counts and shares take in part of that weight.", "The d shell of Lu is wide enough to take in part of the neighbours' states, so its weight in the filled states can be too high.", "r²SCAN puts Lu's filled 4f levels too high, so their centre is too shallow.", "These states are calculated without spin–orbit coupling, which would split Lu 4f and Se 4p.", "The remaining notes are on the crystal's structure and ground state.", "The gap in r²SCAN+rVV10 is typically 20 to 30% too narrow, by our tests."], "caution": "The crystal's structure or ground state is in some doubt; see the notes after the results.", "values": {"filled_shells": {"Lu 5d": {"electrons_per_atom": 1.8, "centre_eV": null, "lower_mark_eV": null, "upper_mark_eV": -1.2}, "Lu 4f": {"electrons_per_atom": 14.0, "centre_eV": -4.12, "lower_mark_eV": -4.2, "upper_mark_eV": -4.1}, "Se 4p": {"electrons_per_atom": 4.9, "centre_eV": -1.96, "lower_mark_eV": -3.6, "upper_mark_eV": -0.7}}, "shares_within_0.3_eV_of_the_valence_band_top_percent": {"Se 4p": 94, "Lu 5d": 3, "Lu 4f": 1, "the rest": 2}, "shares_within_0.3_eV_of_the_conduction_band_bottom_percent": {"Lu 5d": 63, "Se 4p": 6, "the rest": 31}, "shares_of_the_highest_filled_state_percent": {"Se 4p": 97, "Lu 4f": 2, "the rest": 1}, "shares_of_the_lowest_empty_state_percent": {"Lu 5d": 62, "Se 4p": 3, "the rest": 35}}, "structure": {"origin_choice": 2, "cell": {"a": 11.406}, "sites": [["Lu", "16c", 0, 0, 0], ["Mg", "8b", 0.375, 0.375, 0.375], ["Se", "32e", 0.2447, 0.2447, 0.2447]], "relaxed_in": "r²SCAN+rVV10", "starting_structure": "a calculated one from the Materials Project"}, "ground_state": {"method": "r²SCAN+rVV10", "program": "our DFT code", "energy_above_hull_meV_per_atom": 0, "magnetic_order": "none"}, "notes_on_the_results": {"notes": ["Part of Lu 5d lies far down, among the s bands, which pull its lower mark down to −12.0 eV, and can pull its centre too, which comes out at −3.45 eV, so neither is given as a value.", "The remaining notes are on the crystal's structure and ground state.", "Learned potentials relaxed some other structures of this formula and put them higher, and DFT didn't calculate them, so one may still be lower."]}, "run_times": {"this_property": ["Our DFT code, r²SCAN+rVV10 single point with density of states (14 atoms, 4×4×4 k-mesh, 9×9×9 k-mesh for the density of states): 25 s on 16 vCPUs (AMD EPYC)."]}}